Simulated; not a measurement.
{"fragment": "Al(C2H5)3Cl", "formula": "AlC6H15Cl", "face": "Al₃Ta(110)", "about": "Part of a network of reactions for the thermal atomic layer deposition of Al3Ta on itself. The slab was cut from the crystal at rev-vdW-DF2's lattice (a = 3.846, c = 8.550 Å), and is 8.1 Å thick, with its lowest 57% of atoms held and Al outermost. In rev-vdW-DF2 it had the lowest surface energy of 23 endings of 9 low-index faces that aren't polar, each in its smallest cell, at chemical potentials midway between those of the film's equilibria with its two neighbouring solids. In rev-vdW-DF2's tests of this slab with Cl, CO and an adatom, a finer k-mesh than the energies' moved an energy of adsorption by up to 0.01 eV (0.7%), a wider cell (where the site was the same) by 0.01 eV (0.6%), and more held layers by 0.04 eV (2.3%), where the percentages are of those energies' mean size.", "method": "Plane-wave PAW DFT. rev-vdW-DF2 made the structures and vibrations, from starts that learned potentials proposed, and r²SCAN+rVV10, optB88-vdW and RPBE are single points on those structures. optB88-vdW is close kin to rev-vdW-DF2, so their agreement shows little, and RPBE has no dispersion, so it binds large fragments too weakly. A star marks what is adsorbed. Each fragment is alone in its cell on a clean face, where a film that grows is crowded and rough. Energies are electronic, with no zero-point energy unless they say so. The slab is Al66Ta18, with its lowest 48 atoms held, in a cell of 1.40 nm² by 27.5 Å, with a dipole correction. Its k-mesh is 2×2 shifted for structures and 3×3 for energies, which are extrapolated from a Gaussian smearing of 0.2 eV. Each energy had a search for lower electronic states. rev-vdW-DF2's also tested for a magnet, and the other methods have spin only where it found one. Free molecules and solids were relaxed in rev-vdW-DF2 too, in cells and meshes of their own, and each method has one cutoff for them and the slab. Atoms count as bonded within 1.22 times the sum of their covalent radii plus 0.1 Å, and hollows of different stacking aren't told apart. Wavenumbers are with the slab held still, so by the reduced mass the stretch of a bond to one of its atoms is too low, by up to about half where that atom is much the lighter.", "search": "The learned potential PET-MAD relaxed 112 starts, which were made by docking it at random sites. It then tried 96 changes to the lowest. Another learned potential relaxed 144 more starts. DFT relaxed 4 of the proposed structures.", "known_errors": ["Against 9 binding energies of H, O and small molecules on Ru, Rh and Ir, derived from measurements, the mean absolute error was 0.33 eV (29% of the mean size) in rev-vdW-DF2, 0.49 (43%) in r²SCAN+rVV10, 0.33 (29%) in optB88-vdW and 0.29 (25%) in RPBE. In rev-vdW-DF2, all of them were too strong. RPBE's error is mostly that of NH₃ and two alkanes, which it binds too weakly or not at all. In rev-vdW-DF2, 7 differences between them of over 0.2 eV (0.61 on average) were 25% off, and 100% had the right sign. So rev-vdW-DF2 missed our pass mark (0.2 eV and 25%, with differences under 50% off and 85% right in sign). Trends between faces are barely tested. No measured case had a halogen, a precursor or a large ligand, or was on Mo or a compound.", "In all 26 whole reactions that were checked against tabulated enthalpies (of metal halides, carbonyls and RuO₄), all four methods put the way from the gaseous precursor to the film too far uphill, by a mean 1.6 to 1.9 eV a molecule (47% to 57% of the mean size). Their spread doesn't show this error, and how it's shared among the steps is unknown.", "A random 75 early fragments were searched again, about three times as hard and from another seed. In rev-vdW-DF2 that found a state over 0.1 eV lower (3% of a mean formation energy) in 6 of them, by at most 0.8 eV. The larger ones among them had had about 50 to 65 starts on PET-MAD, where later ones have 112."], "first_starts_that_became_something_else_on_PET-MAD": {"Al(C2H5)2Cl* + C2H5*": 20, "Al(C2H5)2* + C2H5* + Cl*": 10, "Al(C2H5)3* + Cl*": 5, "Al(C2H5)Cl* + 2 C2H5*": 2, "others": 1}, "formation_energy_eV": {"reaction": "Al(solid) + 6 CH4(g) + HCl(g) → Al(C2H5)3Cl* + 5 H2(g)", "rev-vdW-DF2": 1.66, "r²SCAN+rVV10": 2.04, "optB88-vdW": 1.24, "RPBE": 3.48, "range": "2.24 eV, 106% of their mean size (0.80 eV without RPBE)", "signs": "agree"}, "in_rev-vdW-DF2": {"bonded": "C to 1 Al; Cl to 1 Al", "bonds_to_the_slab_Å": {"C2–Al(s)": [2.54], "Cl23–Al(s)": [2.36]}, "own_bonds_Å": {"Al1–C2": 2.03, "C2–C5": 1.52, "Al1–C9": 1.98, "C9–C12": 1.54, "Al1–C16": 1.98, "C16–C19": 1.54, "Al1–Cl23": 2.4}, "bader_charge_e": -0.92, "bader_charges_e": {"Al1": 2.27, "C2": -0.65, "C5": 0.03, "C9": -0.64, "C12": 0.03, "C16": -0.64, "C19": 0.03, "Cl23": -0.87}, "work_function_eV": {"clean": 4.01, "with_it": 4.41}, "largest_move_of_a_slab_atom_Å": 0.15, "poses_and_their_eV_above_it_on_the_structures_mesh": [["C to 1 Al; Cl to 1 Al", 0.0], ["Cl to 1 Al", 0.07], ["Cl to 1 Al", 0.08]], "structure_Å": "Al1 0.00 0.00 4.02; C2 1.47 -0.02 2.61; H3 1.29 0.94 2.08; H4 1.14 -0.91 2.03; C5 2.89 -0.16 3.14; H6 2.99 -1.05 3.77; H7 3.67 -0.25 2.35; H8 3.17 0.72 3.75; C9 -0.27 -1.80 4.80; H10 -1.25 -1.84 5.30; H11 0.47 -1.97 5.60; C12 -0.17 -2.94 3.77; H13 -0.35 -3.94 4.21; H14 0.83 -2.98 3.29; H15 -0.91 -2.81 2.96; C16 -0.14 1.73 4.98; H17 -1.11 1.78 5.49; H18 0.62 1.75 5.79; C19 0.05 2.95 4.07; H20 1.04 2.96 3.59; H21 -0.05 3.91 4.61; H22 -0.70 2.97 3.25; Cl23 -1.82 0.13 2.46; Al(s) 1.37 -0.02 0.07; Al(s) -1.38 -0.02 0.14"}, "run_times": ["a search for a fragment's poses with the learned potential PET-MAD (107 atoms): 1,107 s on 16 vCPUs (AMD EPYC).", "relaxations with a learned potential, and not DFT (107 atoms): 37 s on one shared H100.", "rev-vdW-DF2 relaxation of a slab, 5 runs (84 to 107 atoms): 35 to 673 s each on 16 vCPUs (AMD EPYC).", "rev-vdW-DF2 single point on a slab, with a search for lower electronic states, 4 runs (84 to 107 atoms): 17 to 842 s each on 16 vCPUs (AMD EPYC, Intel Xeon).", "r²SCAN+rVV10 single point on a slab, with a search for lower electronic states, 2 runs (84 to 107 atoms): 101 to 335 s each on 16 vCPUs (AMD EPYC).", "optB88-vdW single point on a slab, with a search for lower electronic states, 2 runs (84 to 107 atoms): 38 to 55 s each on 16 vCPUs (AMD EPYC).", "RPBE single point on a slab, with a search for lower electronic states, 2 runs (84 to 107 atoms): 43 to 64 s each on 16 vCPUs (AMD EPYC, Intel Xeon).", "rev-vdW-DF2 force constants of an adsorbate by finite differences in the DFT code, 4 runs (107 atoms): 586 to 1,877 s each on 16 vCPUs (AMD EPYC, Intel Xeon)."]}